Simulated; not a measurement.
{"formula": "La5Rh15B4", "space_group": "P4/mmm", "property": "electric field gradients and quadrupole couplings", "method": {"name": "r²SCAN", "program": "dft", "known_error": "In our tests on 74 crystals, none a known magnet or with a U, 83 quadrupole couplings lay typically 10% from the measured ones, but small ones can be far off, and in four salts with nearly degenerate d orbitals Fe's Mössbauer splittings were mostly 1.6 to 3 times too large."}, "notes": ["The gradients are for atoms at rest. Vzz is the tensor's principal value of largest size. A coupling is the size of eQVzz/h, for the isotope's tabulated quadrupole moment Q (Stone, IAEA, INDC(NDS)-0833, 2021). A site's number counts its element's sites in the structure's order.", "The gradients are those of the magnetic state, whose order, uneven filling of the orbitals or slight distortion can give a site a gradient or an asymmetry that the structure's symmetry forbids. Where it makes a site's atoms differ, the largest is given. An NQR line leaves out the hyperfine field of that order, which would split it."], "caution": "Some of these results are doubtful; see the notes after them.", "structure": {"cell": {"a": 4.26, "c": 20.833}, "sites": [["La", "1a", 0, 0, 0], ["La", "2g", 0, 0, 0.2025], ["La", "2g", 0, 0, 0.4047], ["Rh", "1c", 0.5, 0.5, 0], ["Rh", "2e", 0, 0.5, 0.5], ["Rh", "2h", 0.5, 0.5, 0.2052], ["Rh", "2h", 0.5, 0.5, 0.4104], ["Rh", "4i", 0, 0.5, 0.1016], ["Rh", "4i", 0, 0.5, 0.3034], ["B", "2h", 0.5, 0.5, 0.103], ["B", "2h", 0.5, 0.5, 0.3116]], "relaxed_in": "r²SCAN", "starting_structure": "a calculated one from the Materials Project"}, "values": {"sites": {"La1": {"Vzz_1e21_V_per_m2": null}, "La2": {"Vzz_1e21_V_per_m2": null}, "La3": {"Vzz_1e21_V_per_m2": 2.59, "asymmetry": 0.0, "isotope": "139La", "quadrupole_coupling_size_MHz": 12.9, "highest_NQR_line_MHz": 2.76}, "Rh1": {"Vzz_1e21_V_per_m2": -5.07, "asymmetry": 0.0}, "Rh2": {"Vzz_1e21_V_per_m2": -7.76, "asymmetry": 0.01}, "Rh3": {"Vzz_1e21_V_per_m2": -5.2, "asymmetry": 0.0}, "Rh4": {"Vzz_1e21_V_per_m2": -1.97, "asymmetry": 0.0}, "Rh5": {"Vzz_1e21_V_per_m2": -5.54, "asymmetry": 0.05}, "Rh6": {"Vzz_1e21_V_per_m2": -6.29, "asymmetry": 0.12}, "B1": {"Vzz_1e21_V_per_m2": 0.01}, "B2": {"Vzz_1e21_V_per_m2": -0.08, "asymmetry": 0.0, "Vzz_axis": "along c (towards a neighbouring Rh)", "isotope": "11B", "quadrupole_coupling_size_MHz": 0.081, "highest_NQR_line_MHz": 0.04}}}, "ground_state": {"method": "r²SCAN", "program": "dft", "energy_above_hull_meV_per_atom": 33, "magnetic_order": "ferromagnetic", "kind_of_order_is_decided_in_this_method": false}, "notes_on_the_results": {"notes": ["In 10²¹ V/m², Vzz comes out as +0.14 (asymmetry 0.00) at La1 and +0.24 (asymmetry 0.00) at La2. That isn't given as a value, since it changes much with the k-points.", "At B2, a coarser mesh of k-points changes the gradient by 12%.", "By Löwdin's projections, B1's p orbital along the axis of Vzz holds 0.85 electrons, and the two across it 0.85 each on average; B2's p orbital along the axis of Vzz holds 0.83 electrons, and the two across it 0.85 each on average. These counts move charge from anions to cations, so they compare only between sites with like neighbours, and to about 0.03 electron. In our tests an imbalance of under 0.2 electron followed the gradient poorly.", "At La3, Rh1, Rh2, Rh3, Rh4, Rh5 and Rh6, a coarser mesh of k-points may change the gradient by up to a quarter, or by 0.04 × 10²¹ V/m² where it is small.", "At B1 the asymmetry comes out as 0.00, with Vzz along c (towards a neighbouring Rh), and 11B's coupling and highest NQR line as 0.013 and 0.007 MHz. Only Vzz is given as a value, and it shows only that the gradient is near zero, since in a metal so small a one may be mostly the k-mesh's noise.", "The remaining notes are on the crystal's structure and ground state.", "The magnetic order is undecided, since the lowest states are too close to rank with confidence. DFT often gives a metal weak moments that the real one lacks, so this one's may not be real."]}, "run_times": {"this_property": ["r²SCAN single point with electric field gradients, 2 runs (24 atoms, spin-polarised): 91 s (256 k-points) and 3.1 min (484 k-points) on 16 vCPUs (Intel Xeon).", "r²SCAN single point (24 atoms, 256 k-points, spin-polarised): 2.2 min on 16 vCPUs (Intel Xeon).", "Together these used 1.8 vCPU-hours."]}}